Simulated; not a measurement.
{"formula": "RhGeSe", "space_group": "P2_1", "property": "band gap under pressure", "method": {"name": "r²SCAN, from cells of slightly less and more volume with the shape and atoms relaxed, at 0 K", "program": "dft", "known_error": "In our tests of r²SCAN on nine mostly stiff crystals without moments, the gap's dE/d ln V was on average 1.0 eV from the measured one and its dE/dP 7 meV per GPa, though a soft crystal's error per GPa can be many times that."}, "caution": "Some of these results are doubtful; see the notes after them.", "structure": {"cell": {"a": 6.163, "b": 6.131, "c": 6.252, "beta": 114.68}, "sites": [["Ge", "2a", 0.15, 0, 0.1243], ["Ge", "2a", 0.345, 0.4949, 0.4286], ["Rh", "2a", 0.2694, 0.1385, 0.5417], ["Rh", "2a", 0.2787, 0.6394, 0.0426], ["Se", "2a", 0.155, 0.7544, 0.6221], ["Se", "2a", 0.3355, 0.2583, 0.936]], "relaxed_in": "r²SCAN", "starting_structure": "a guess, made by putting other elements into a known structure and scaling its cell"}, "values": {"gap_slope_with_pressure_meV_per_GPa": 3.9, "gap_slope_with_log_volume_eV": -0.51, "least_direct_gap_slope_with_log_volume_eV": -0.93, "hydrostatic_bulk_modulus_GPa": 129}, "ground_state": {"method": "r²SCAN", "program": "dft", "energy_above_hull_meV_per_atom": 60, "band_gap_eV": 0.39, "magnetic_order": "none"}, "notes_on_the_results": {"notes": ["With 1% less and more volume (steps of 0.01 in ln V), and the shape and atoms relaxed, the pressure changes by +1.32 and −1.26 GPa, which is a bulk modulus of 129 GPa. Each 1% of volume changes a by 0.33%, b by 0.30% and c by 0.31%, and the angles too.", "The r²SCAN gap changes by +5 meV when squeezed and by −5 meV when stretched, so dE/d ln V is −0.51 eV and dE/dP is 3.9 meV per GPa.", "The least direct gap changes by +9 meV when squeezed and by −9 meV when stretched, so its dE/d ln V is −0.93 eV and its dE/dP is 7.2 meV per GPa.", "A slope of under 1 eV in the volume is within the method's error, so even its sign is unsure.", "The remaining notes are on the crystal's structure and ground state.", "The crystal lies 60 meV per atom above another structure of this formula, one built by analogy in space group Pbca.", "In r²SCAN, a gap as narrow as this crystal's is often half the real one, or less."]}, "run_times": {"this_property": ["r²SCAN relaxation in a fixed cell, 7 runs (12 atoms, 180 k-points): from 17 s (1 step) to 46 s (5 steps) on 16 vCPUs, summing to 3.4 min.", "r²SCAN single point with band energies, 3 runs (12 atoms, 5×5×5 k-mesh, bands at 56 k-points): 12 to 14 s each on 16 vCPUs (Intel Xeon), summing to 40 s.", "Together these used 65 vCPU-minutes."]}}